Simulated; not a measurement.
{"formula": "Mg2FeNbO6", "space_group": "R3", "property": "lattice thermal conductivity", "of": {"temperature_K": 300}, "method": {"name": "the phonons' Boltzmann equation with three-phonon, four-phonon and isotope scattering but none by spins, and wave-like tunnelling between branches, on forces from r²SCAN+U", "program": "The DFT code, phono3py 4.13 and FourPhonon 1.3, with our own scripts for the force constants", "known_error": "In our test of r²SCAN near 300 K on 44 crystals that are bonded in three dimensions, it lay typically 13% above single crystals' measured values and 50% above polycrystals', and one in ten was off by a factor of 2. None of those was a metal or a magnet, or held hydrogen."}, "notes": ["The crystal is taken as perfectly ordered, and any mixing of its elements on one kind of site, as in a solid solution, would usually lower the conductivity, and greatly if their masses differ widely.", "The conductivity is a mean over directions, for the perfect lattice as it is at 0 K, whether or not that survives to this temperature.", "The force constants were fitted to the forces in 70 randomly displaced supercells, with Born charges found by perturbation theory with PBEsol+U, on the crystal as relaxed in that, with a U of 3.5 eV on Fe.", "The forces are those of the antiferromagnetic state that was calculated, at 0 K. Heat that the spins carry is left out, and so is their scattering of phonons. That scattering would lower the lattice's part, above all where the spins are disordered. In our test at 300 K, MnF₂, MnO and MnTe, and NiO and Fe₂O₃ with a U, came out at 0.7 to 1.4 times their measured conductivities, but Cr₂O₃ at 3.4 times.", "The strongest bonds set the cubic forces' share, which says little of a loosely held atom.", "The carriers' medians are weighted by the heat that each mode carries, and that of the free path needn't be the product of the other two. These medians follow whichever modes still carry the heat, so more scattering can raise them.", "Branches are counted from the lowest at each wavevector.", "The phonons' mesh has 1,089 wavevectors, and a listed mode's share of the heat is that of all its equivalent wavevectors together. The modes nearest Γ also stand for the longer waves that the mesh misses, so their shares, and those of the lowest frequencies, depend on the mesh.", "Tunnelling between branches is in the conductivity, and is left out of the shares of the heat and of the medians.", "An element's sites are numbered in the order in which the structure lists them.", "The heat capacity and the diffusivity too are the vibrations' alone.", "Wavevectors q are in the reciprocal axes of the conventional cell.", "The remaining notes are on the crystal's structure and ground state.", "In our tests on oxides, the gap in r²SCAN with a U missed measured ones by 0.5 eV on average, and was about as often too wide as too narrow.", "r²SCAN+U can choose the wrong magnetic order, or give one to a crystal that really has none."], "values": {"conductivity_W_per_m_K": 7.7, "conductivity_by_axis_W_per_m_K": {"a": 7.7, "b": 7.7, "c": 7.8}, "isotopically_pure_conductivity_W_per_m_K": 7.8, "conductivity_in_100_nm_grains_W_per_m_K": 4.9, "conductivity_by_axis_within_one_100_nm_grain_W_per_m_K": {"a": 5.0, "b": 5.0, "c": 4.7}, "frequency_below_which_heat_is_carried_in_100_nm_grains_cm-1": {"50%": 104, "90%": 239}, "percent_of_heat_by_the_lowest_three_branches_in_100_nm_grains": 82, "lattice_thermal_diffusivity_mm2_per_s": 2.6, "isochoric_heat_capacity_MJ_per_m3_K": 2.94, "heat_carriers": {"median_free_path_nm": 46, "median_speed_km_per_s": 4.2, "median_lifetime_ps": 8.3, "percent_of_heat_capacity_that_carries_half_the_heat": 0.52}, "frequency_below_which_heat_is_carried_cm-1": {"50%": 81, "90%": 178}, "percent_of_heat_by_frequency_cm-1": {"0 to 50": 21, "50 to 100": 41, "100 to 150": 24, "150 to 200": 5, "200 to 250": 2, "250 to 300": 2, "over 300": 4}, "percent_of_heat_by_branch": {"1": 20, "2": 39, "3": 30, "4": 2, "5": 1, "6": 2, "7 to 30": 6}, "modes_that_carry_the_most_heat": [{"branch": 3, "at": "q = (1/11, 0, 0)", "equivalent_wavevectors": 6, "frequency_cm-1": 56, "speed_km_per_s": 8.1, "lifetime_ps": 28, "percent_of_heat": 8.5}, {"branch": 2, "at": "q = (1/11, 0, 1/3)", "equivalent_wavevectors": 6, "frequency_cm-1": 47, "speed_km_per_s": 4.4, "lifetime_ps": 57, "percent_of_heat": 5.4}, {"branch": 2, "at": "q = (1/11, 0, 0)", "equivalent_wavevectors": 6, "frequency_cm-1": 30, "speed_km_per_s": 4.4, "lifetime_ps": 50, "percent_of_heat": 4.7}, {"branch": 3, "at": "q = (0, 0, 1/3)", "equivalent_wavevectors": 2, "frequency_cm-1": 62, "speed_km_per_s": 7.6, "lifetime_ps": 36, "percent_of_heat": 4.5}, {"branch": 2, "at": "q = (0, 1/11, 1/3)", "equivalent_wavevectors": 6, "frequency_cm-1": 48, "speed_km_per_s": 4.5, "lifetime_ps": 37, "percent_of_heat": 3.6}, {"branch": 3, "at": "q = (1/11, 0, 1/3)", "equivalent_wavevectors": 6, "frequency_cm-1": 82, "speed_km_per_s": 7.5, "lifetime_ps": 8.7, "percent_of_heat": 2.3}, {"branch": 1, "at": "q = (1/11, 0, 0)", "equivalent_wavevectors": 6, "frequency_cm-1": 29, "speed_km_per_s": 4.3, "lifetime_ps": 26, "percent_of_heat": 2.3}, {"branch": 1, "at": "q = (0, 1/11, 1/3)", "equivalent_wavevectors": 6, "frequency_cm-1": 47, "speed_km_per_s": 4.4, "lifetime_ps": 25, "percent_of_heat": 2.2}], "heat_capacity_weighted_anharmonic_linewidth_percent_of_frequency": 1.7, "cubic_forces_at_classical_thermal_displacements_percent_of_harmonic": 15, "four_phonon_percent_of_heat_carrying_phonons_scattering": 4, "tunnelling_percent_of_conductivity": 5}, "structure": {"cell": {"a": 5.14, "c": 13.893}, "sites": [["Mg", "3a", 0, 0, 0], ["Mg", "3a", 0, 0, 0.4965], ["Fe", "3a", 0, 0, 0.7126], ["Nb", "3a", 0, 0, 0.2086], ["O", "9b", 0.0366, 0.3481, 0.2705], ["O", "9b", 0.0411, 0.6827, 0.7724]], "relaxed_in": "r²SCAN+U (U = 2.5 eV on Fe)", "starting_structure": "a calculated one from the Alexandria database"}, "ground_state": {"method": "r²SCAN+U", "program": "dft", "energy_above_hull_meV_per_atom": 33, "magnetic_order": "antiferromagnetic"}, "notes_on_the_results": {"notes": ["The conductivity would be 4% higher without four-phonon scattering, and unchanged in the relaxation-time approximation.", "Our own correction for the longest sound waves, which phono3py's mesh samples poorly, gives 15% of the conductivity.", "The grains' walls are taken to scatter every phonon. The conductivity in grains includes 0.38 W/(m K) of tunnelling, which was calculated again with the walls' scattering added to the modes' widths. The values by axis within one grain include tunnelling.", "Tunnelling isn't calculated again for the mean values without four-phonon scattering and with one isotope of each element, but is held at 0.38 W/(m K).", "By the fitted force constants, the lowest optical mode at Γ is 209 cm⁻¹, moving the atoms mostly along c, with 47% of its kinetic energy on Fe, 30% on Mg (20% on Mg2) and 14% on Nb; and the lowest mode of the waves that double the cell, at q = (0, 0, 3/2), is 128 cm⁻¹, moving the atoms mostly perpendicular to c, with 48% of its kinetic energy on Nb, 28% on O (17% on O1 and 11% on O2), 13% on Mg (12% on Mg2) and 10% on Fe. A mode can be low because its atoms are heavy, so these shares needn't show which atom is held most loosely.", "A separate calculation of its harmonic spectrum, by frozen waves, found no imaginary mode at its own wavevectors."]}, "run_times": {"this_property": ["Drawing of randomly displaced supercells: 3 s on 4 vCPUs (Intel Xeon).", "r²SCAN+U single point, 74 runs (spin-polarised): from 10 s (60 atoms, 2×2×2 k-mesh) to 45 s (100 atoms, 2×2×2 k-mesh) on 16 vCPUs, summing to 30 min.", "PBEsol+U single point (20 atoms, 49 k-points, spin-polarised): 12 s on 4 vCPUs (AMD EPYC).", "PBEsol+U single point (20 atoms, 242 k-points, spin-polarised): 13 s on 16 vCPUs (AMD EPYC).", "PBEsol+U relaxation (20 atoms, 49 k-points, spin-polarised, 6 steps): 10 s on 16 vCPUs (AMD EPYC).", "PBEsol+U single point with band energies, 3 runs (20 atoms, 242 k-points, spin-polarised): from 13 s (bands at 15 k-points) to 20 s (bands at 52 k-points) on 16 vCPUs (AMD EPYC), summing to 51 s.", "PBEsol+U DFPT permittivity and Born charges with their ground state (20 atoms, 81 k-points, further k-points of its own for the field's response, spin-polarised): 36 s on 16 vCPUs (AMD EPYC).", "phono3py and FourPhonon, phonon Boltzmann transport with three-phonon scattering and randomly sampled four-phonon processes, after a fit of force constants to given forces (10 atoms, 1,089 three-phonon q-points): 4.6 min on 16 vCPUs (AMD EPYC).", "Together these used 9.6 vCPU-hours."]}}